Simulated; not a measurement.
{"formula": "C4H4Al2Br6N2", "space_group": "P2_1/c", "property": "Bader charges", "method": {"name": "r²SCAN+rVV10, with Bader's analysis of the density", "program": "our DFT code", "known_error": "In our tests on over 100 crystals, our DFT code's and VASP's mean charges of an element differed by 0.01 e in the median, and by about 0.3 e at most, in perchlorates, where our DFT code's match a calculation with all the electrons."}, "notes": ["A Bader charge is not an oxidation state: in a salt it's usually smaller, and in an alloy it also counts how the atoms share the space.", "Our own script averages the atoms' charges, and gives any maximum of the density on a bond between two like atoms of a non-metal or metalloid to those atoms.", "The remaining notes are on the crystal's structure and ground state.", "In a crystal of molecules, the gap in r²SCAN+rVV10 was typically 35 to 45% narrower than by G₀W₀ in our tests."], "structure": {"cell": {"a": 7.053, "b": 15.518, "c": 7.467, "beta": 117.78}, "sites": [["Al", "4e", 0.2403, 0.1249, 0.2962], ["C", "4e", 0.0684, 0.0797, 0.5714], ["C", "4e", 0.0379, 0.5297, 0.8506], ["N", "4e", 0.1052, 0.0498, 0.422], ["H", "4e", 0.1245, 0.144, 0.6285], ["H", "4e", 0.0706, 0.5538, 0.7315], ["Br", "4e", 0.0588, 0.6848, 0.4584], ["Br", "4e", 0.4081, 0.0311, 0.1809], ["Br", "4e", 0.4607, 0.2135, 0.5473]], "relaxed_in": "r²SCAN+rVV10", "starting_structure": "a measured one from the Crystallography Open Database"}, "values": {"mean_charges_e": {"Al": 2.39, "C": 0.56, "N": -1.48, "H": 0.17, "Br": -0.78}, "mean_basin_volumes_Å3": {"Al": 5.0, "C": 10.4, "N": 13.8, "H": 5.6, "Br": 42.1}}, "ground_state": {"method": "r²SCAN+rVV10", "program": "our DFT code", "energy_above_hull_meV_per_atom": 149, "magnetic_order": "none"}, "notes_on_the_results": {"notes": ["The basins leave out 2% of the cell, where the density is under 0.001 electrons per bohr³."]}, "run_times": {"this_property": ["Our DFT code, r²SCAN+rVV10 single point with Bader charges (36 atoms, 60 k-points): 27 s on 16 vCPUs (Intel Xeon)."]}}